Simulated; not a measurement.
{"formula": "RhF4", "space_group": "Fdd2", "property": "lattice thermal conductivity", "of": {"temperature_K": 600}, "method": {"name": "the phonons' Boltzmann equation with three-phonon, four-phonon and isotope scattering but none by spins, and wave-like tunnelling between branches, on forces from r²SCAN", "program": "The DFT code, phono3py 4.13 and FourPhonon 1.3, with our own scripts for the force constants", "known_error": "In our test of r²SCAN near 300 K on 7 crystals with such strongly damped phonons, it was typically a factor of 1.4 from the measured value, and mostly too low. None of those was a metal or a magnet, or held hydrogen."}, "notes": ["The conductivity is a mean over directions, for the perfect lattice as it is at 0 K, whether or not that survives to this temperature.", "The force constants were fitted to the forces in 142 randomly displaced supercells, without the long-range forces of Born charges, for which the crystal's gap in r²SCAN is too narrow.", "The forces are those of the ferromagnetic state that was calculated, at 0 K. Heat that the spins carry is left out, and so is their scattering of phonons. That scattering would lower the lattice's part, above all where the spins are disordered. In our test at 300 K, MnF₂, MnO and MnTe, and NiO and Fe₂O₃ with a U, came out at 0.7 to 1.4 times their measured conductivities, but Cr₂O₃ at 3.4 times.", "The strongest bonds set the cubic forces' share, which says little of a loosely held atom.", "The carriers' medians are weighted by the heat that each mode carries, and that of the free path needn't be the product of the other two. These medians follow whichever modes still carry the heat, so more scattering can raise them.", "The carriers' speed along a direction is only its part that way, and the figures that name no direction are of the mean.", "Branches are counted from the lowest at each wavevector.", "The phonons' mesh has 900 wavevectors, and a listed mode's share of the heat is that of all its equivalent wavevectors together. The modes nearest Γ also stand for the longer waves that the mesh misses, so their shares, and those of the lowest frequencies, depend on the mesh. The four-phonon rates are sampled at random, so the lifetime and share of a mode that is scattered mostly that way can be far off.", "Tunnelling between branches is in the conductivity, and is left out of the shares of the heat and of the medians.", "An element's sites are numbered in the order in which the structure lists them.", "The heat capacity and the diffusivity too are the vibrations' alone.", "Wavevectors q are in the reciprocal axes of the conventional cell.", "The remaining notes are on the crystal's structure and ground state.", "r²SCAN can choose the wrong magnetic order, or give one to a crystal that really has none."], "caution": "Some of these results are doubtful; see the notes after them.", "structure": {"cell": {"a": 9.084, "b": 9.532, "c": 5.805}, "sites": [["Rh", "8a", 0, 0, 0], ["F", "16b", 0.1205, 0.0836, 0.2537], ["F", "16b", 0.1204, 0.0841, 0.789]], "relaxed_in": "r²SCAN", "starting_structure": "a calculated one from the Open Quantum Materials Database"}, "values": {"conductivity_W_per_m_K": 2.4, "conductivity_by_axis_W_per_m_K": {"a": 2.4, "b": 3.2, "c": 1.6}, "isotopically_pure_conductivity_W_per_m_K": 2.4, "conductivity_in_100_nm_grains_W_per_m_K": 1.9, "conductivity_by_axis_within_one_100_nm_grain_W_per_m_K": {"a": 2.0, "b": 2.5, "c": 1.2}, "frequency_below_which_heat_is_carried_in_100_nm_grains_cm-1": {"50%": 53, "90%": 123}, "percent_of_heat_by_the_lowest_three_branches_in_100_nm_grains": 89, "lattice_thermal_diffusivity_mm2_per_s": 0.77, "isochoric_heat_capacity_MJ_per_m3_K": 3.09, "heat_carriers": {"median_free_path_nm": 16, "median_speed_km_per_s": 2.3, "median_lifetime_ps": 6.1, "percent_of_heat_capacity_that_carries_half_the_heat": 0.88}, "heat_carriers_along_the_best_direction": {"median_speed_km_per_s": 2.2, "median_lifetime_ps": 5.9, "percent_of_heat_capacity_that_carries_half_the_heat": 0.48}, "heat_carriers_along_the_worst_direction": {"median_speed_km_per_s": 1.5, "median_lifetime_ps": 8.8, "percent_of_heat_capacity_that_carries_half_the_heat": 0.3}, "frequency_below_which_heat_is_carried_cm-1": {"50%": 47, "90%": 100}, "percent_of_heat_by_frequency_cm-1": {"0 to 20": 12, "20 to 40": 32, "40 to 60": 24, "60 to 80": 17, "80 to 100": 6, "100 to 120": 2, "120 to 140": 1, "140 to 160": 1, "160 to 180": 1, "over 180": 5}, "percent_of_heat_by_branch": {"1": 27, "2": 34, "3": 30, "4": 1, "5": 1, "6": 1, "7 to 30": 7}, "modes_that_carry_the_most_heat": [{"branch": 3, "at": "q = (0, 1/5, 0)", "equivalent_wavevectors": 2, "frequency_cm-1": 32, "speed_km_per_s": 4.5, "lifetime_ps": 27, "percent_of_heat": 3.6}, {"branch": 3, "at": "q = (0, 0, 1/9)", "equivalent_wavevectors": 2, "frequency_cm-1": 18, "speed_km_per_s": 2.7, "lifetime_ps": 69, "percent_of_heat": 2.9}, {"branch": 3, "at": "q = (1/5, 1/5, 1/9)", "equivalent_wavevectors": 8, "frequency_cm-1": 52, "speed_km_per_s": 4.2, "lifetime_ps": 6.9, "percent_of_heat": 2.5}, {"branch": 3, "at": "q = (0, 1/5, 1/9)", "equivalent_wavevectors": 4, "frequency_cm-1": 38, "speed_km_per_s": 4.0, "lifetime_ps": 12, "percent_of_heat": 2.1}, {"branch": 2, "at": "q = (0, 1/5, 0)", "equivalent_wavevectors": 2, "frequency_cm-1": 21, "speed_km_per_s": 2.9, "lifetime_ps": 34, "percent_of_heat": 1.9}, {"branch": 2, "at": "q = (1/5, 0, 0)", "equivalent_wavevectors": 2, "frequency_cm-1": 21, "speed_km_per_s": 2.8, "lifetime_ps": 33, "percent_of_heat": 1.8}, {"branch": 2, "at": "q = (0, 1/5, 1/9)", "equivalent_wavevectors": 4, "frequency_cm-1": 24, "speed_km_per_s": 2.7, "lifetime_ps": 22, "percent_of_heat": 1.8}, {"branch": 1, "at": "q = (0, 0, 1/9)", "equivalent_wavevectors": 2, "frequency_cm-1": 13, "speed_km_per_s": 2.0, "lifetime_ps": 76, "percent_of_heat": 1.7}], "heat_capacity_weighted_anharmonic_linewidth_percent_of_frequency": 5.2, "cubic_forces_at_classical_thermal_displacements_percent_of_harmonic": 25, "four_phonon_percent_of_heat_carrying_phonons_scattering": 21, "tunnelling_percent_of_conductivity": 12}, "ground_state": {"method": "r²SCAN", "program": "dft", "energy_above_hull_meV_per_atom": 0, "magnetic_order": "ferromagnetic"}, "notes_on_the_results": {"notes": ["The conductivity would be 26% higher without four-phonon scattering, and 1% lower in the relaxation-time approximation.", "Our own correction for the longest sound waves, which phono3py's mesh samples poorly, gives 12% of the conductivity.", "The grains' walls are taken to scatter every phonon. The conductivity in grains includes 0.29 W/(m K) of tunnelling, which was calculated again with the walls' scattering added to the modes' widths. The values by axis within one grain include tunnelling.", "Tunnelling isn't calculated again for the mean values without four-phonon scattering and with one isotope of each element, but is held at 0.29 W/(m K).", "By the fitted force constants, the lowest optical mode at Γ is 106 cm⁻¹, with 100% of its kinetic energy on F (57% on F1 and 43% on F2); and the lowest mode of the waves that double the cell, at q = (1/2, 1/2, 1/2), is 47 cm⁻¹, with 53% of its kinetic energy on Rh and 47% on F (25% on F2 and 22% on F1). A mode can be low because its atoms are heavy, so these shares needn't show which atom is held most loosely.", "At 600 K its phonons are strongly damped. Heat then also shifts their frequencies, which is left out, and can change the value by a third or more.", "A separate calculation of its harmonic spectrum, by frozen waves, found no imaginary mode at its own wavevectors.", "The remaining notes are on the crystal's structure and ground state.", "Without a U, the gap in r²SCAN of a compound with moments on an open d shell can be several times too narrow.", "The ground state leaves out spin–orbit coupling, which is strong on Rh, and can change or remove the moments, and with them the order and any gap."]}, "run_times": {"this_property": ["Drawing of randomly displaced supercells: 2 s on 4 vCPUs (AMD EPYC).", "r²SCAN single point, 146 runs (spin-polarised): from 20 s (40 atoms, 3×3×3 k-mesh) to 3.1 min (50 atoms, 96 k-points) on 16 vCPUs (AMD EPYC), summing to 2.3 h.", "phono3py and FourPhonon, phonon Boltzmann transport with three-phonon scattering and randomly sampled four-phonon processes, after a fit of force constants to given forces (10 atoms, 900 three-phonon q-points): 3.8 min on 16 vCPUs (Intel Xeon).", "Together these used 39 vCPU-hours."]}}